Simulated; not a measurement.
{"formula": "Sc4N2S3", "space_group": "C2/m", "property": "relaxed structure and formation energy", "method": {"name": "r²SCAN", "program": "dft", "known_error": "On compounds other than oxides and halides in our tests, it missed measured formation enthalpies by 0.06 eV per atom and volumes by 1.6% on average. Its competing phases and elements may have used any of our builds. Put on one zero, their energies agreed within 0.13 meV per atom in nine of ten, but about one magnetic run in fifty ended in another state."}, "notes": ["A learned potential took the relaxation's first steps, and DFT finished it. No distortion of lower symmetry was looked for, except any that an order of spins or orbitals brings, so the crystal may be unstable against one.", "The hull is built from a list of measured and predicted phases of these elements, in the same method. Most of those were relaxed by a learned potential and then loosely by DFT, which in a few left the potential's cell as it was.", "In our tests the cohesive energies of 22 transition metals missed by 0.4 eV per atom on average, and a compound carries its elements' errors in proportion.", "A label such as Sc1 counts that element's sites, in the structure's order.", "The formation energy is relative to hcp Sc (ferromagnetic in r²SCAN, unlike the real metal; the moments lower that metal by about 40 meV per Sc atom), N₂ molecules and orthorhombic S₈.", "The relaxed crystal is itself among the listed phases, one from the Materials Project.", "The gap in r²SCAN is typically 20 to 30% too narrow, by our tests."], "values": {"formation_energy_eV_per_atom": -2.146, "energy_above_hull_meV_per_atom": 43, "cohesive_energy_eV_per_atom": 5.99, "band_gap_eV": 1.73, "gap_is_direct": false, "least_direct_gap_eV": 1.75, "density_g_per_cm3": 3.22, "volume_Å3_per_atom": 17.44, "magnetic_order": "none", "dimensions_of_bonding": 3, "is_polar": false, "nearest_neighbours_Å": {"Sc–N": 1.98, "Sc–S": 2.55}, "neighbours": {"Sc1": "3 N (1 at 2.06 and 2 at 2.17 Å) and 3 S (1 at 2.69 and 2 at 2.74 Å)", "Sc2": "1 N at 1.98 Å and 5 S (2 at 2.55, 2 at 2.64 and 1 at 2.91 Å) [ScNS₅ octahedron, uneven bonds, angles 81 to 106°]", "N": "4 Sc (1 at 1.98, 1 at 2.06 and 2 at 2.17 Å)", "S1": "6 Sc (4 at 2.64 and 2 at 2.69 Å)", "S2": "5 Sc (2 at 2.55, 2 at 2.74 and 1 at 2.91 Å)"}, "shortest_distances_of_other_pairs_Å": {"Sc–Sc": 3.09}, "lowest_mixture_of_other_formulas": [{"formula": "Sc2S3", "space_group": "Fddd", "share_of_atoms": 0.556, "formation_energy_eV_per_atom": -2.197, "structure_is_from": "the Materials Project"}, {"formula": "ScN", "space_group": "Fm-3m", "share_of_atoms": 0.444, "formation_energy_eV_per_atom": -2.18, "structure_is_from": "the Materials Project"}], "energy_above_that_mixture_meV_per_atom": 43}, "structure": {"cell": {"a": 12.094, "b": 3.582, "c": 9.165, "beta": 127.75}, "sites": [["Sc", "4i", 0.2345, 0, 0.3511], ["Sc", "4i", 0.4386, 0, 0.1515], ["N", "4i", 0.3597, 0, 0.6346], ["S", "2a", 0, 0, 0], ["S", "4i", 0.1741, 0, 0.7803]], "relaxed_in": "r²SCAN", "before_relaxation": {"source": "a calculated one from the Materials Project", "space_group": "C2/m", "cell": {"a": 12.123, "b": 3.592, "c": 9.199, "beta": 127.61}, "sites": [["Sc", "4i", 0.2339, 0, 0.3506], ["Sc", "4i", 0.4379, 0, 0.1509], ["N", "4i", 0.3599, 0, 0.6343], ["S", "2a", 0, 0, 0], ["S", "4i", 0.1752, 0, 0.7819]]}}, "notes_on_the_results": {"notes": ["Through its 3 N and 3 S, Sc1 shares edges with 9 Sc, and corners with 4 Sc (Sc–N/S–Sc 139 to 180°). Through its 1 N and 5 S, Sc2 shares edges with 10 Sc, and corners with 5 Sc (Sc–N/S–Sc 139 to 180°).", "Learned potentials relaxed some other structures of this formula and put them higher, and DFT didn't calculate them. The nearest is in space group Pnnm, and is estimated to lie about 75 meV per atom higher.", "No moments survive from a start with parallel spins.", "The band gap is indirect, from the zone-boundary point k = (1, 0, −0.5) to a point near k = (0.8, 0, −0.8). The least direct gap lies at the zone-boundary point k = (1, 0, −0.5). Here k is in the reciprocal axes of the conventional cell."]}, "run_times": {"relaxation_and_ground_state": ["r²SCAN single point, 2 runs (9 atoms): 14 s (81 k-points, spin-polarised) and 14 s (240 k-points) on 4 vCPUs (AMD EPYC).", "r²SCAN relaxation (9 atoms, 81 k-points, 5 steps): 16 s on 4 vCPUs (AMD EPYC).", "r²SCAN single point with band energies, 2 runs (9 atoms, 81 k-points): 7 s (bands at 26 k-points) and 16 s (bands at 138 k-points) on 4 vCPUs (AMD EPYC).", "Together these used 4.5 vCPU-minutes."]}}